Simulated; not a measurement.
{"formula": "Ba2YbWO6", "space_group": "P-1", "property": "relaxed structure and formation energy", "method": {"name": "r²SCAN+U (U = 3 eV on W)", "program": "dft", "known_error": "On oxides and halides with a U in our tests, it missed measured formation enthalpies by 0.03 eV per atom and volumes by 1% on average."}, "notes": ["A learned potential took the relaxation's first steps, and DFT finished it. No distortion of lower symmetry was looked for, except any that an order of spins or orbitals brings, so the crystal may be unstable against one.", "The values with spin–orbit coupling rest on a further run, with no atom moved and the spins started along c. All the others leave it out.", "The hull is built from a list of measured and predicted phases of these elements, in the same method. Most of those were relaxed by a learned potential and then loosely by DFT, which in a few left the potential's cell as it was.", "The energies of the metals with a U, and of O₂, F₂ and Cl₂, each have a shift that is fitted to measured formation enthalpies.", "A label such as O1 counts that element's sites, in the structure's order.", "The crystal's structure is within 0.1 Å of space group I4/m.", "The formation energy is relative to bcc Ba, fcc Yb, W's fitted energy and O₂'s fitted energy.", "r²SCAN binds trivalent Yb too weakly, by about 0.6 eV for each Yb atom beyond its usual error, and divalent YbCl₂ by 0.4, in our tests against measurement. It also puts Yb's filled 4f levels too high, which narrows the gap of a compound of divalent Yb or closes it.", "The formation energy isn't corrected for spin–orbit coupling.", "r²SCAN+U can choose the wrong magnetic order, or give one to a crystal that really has none."], "caution": "Some of these results are doubtful; see the notes after them.", "values": {"formation_energy_eV_per_atom": -3.092, "energy_above_hull_meV_per_atom": 0, "band_gap_eV": 0.0, "states_at_fermi_level_per_eV_per_atom": 0.28, "unenhanced_sommerfeld_coefficient_mJ_per_K2_per_mol_of_atoms": 0.66, "density_g_per_cm3": 8.19, "volume_Å3_per_atom": 14.74, "magnetic_order": "ferrimagnetic", "kind_of_order_is_decided_in_this_method": true, "net_moment_μB_per_formula_unit": 0.0, "band_gap_with_spin_orbit_eV": 0.0, "states_at_fermi_level_with_spin_orbit_per_eV_per_atom": 0.32, "dimensions_of_bonding": 3, "is_polar": false, "nearest_neighbours_Å": {"W–O": 1.95, "Yb–O": 2.23, "Ba–O": 2.9}, "neighbours": {"Ba": "12 O at 2.90 to 3.05 Å [BaO₁₂ cuboctahedron]", "Yb": "6 O (2 at 2.23 and 4 at 2.24 Å) [YbO₆ octahedron]", "W": "6 O (4 at 1.95 and 2 at 1.97 Å) [WO₆ octahedron]", "O1": "1 W at 1.95 Å, 1 Yb at 2.24 Å and 4 Ba at 2.90 to 3.04 Å", "O2": "1 W at 1.97 Å, 1 Yb at 2.23 Å and 4 Ba (3 at 2.95 and 1 at 3.01 Å)", "O3": "1 W at 1.95 Å, 1 Yb at 2.24 Å and 4 Ba at 2.90 to 3.05 Å"}, "shortest_distances_of_other_pairs_Å": {"Ba–W": 3.61, "Ba–Yb": 3.62}, "lowest_mixture_of_other_formulas": [{"formula": "Ba2WO5", "space_group": "Pnma", "share_of_atoms": 0.4, "formation_energy_eV_per_atom": -2.924, "structure_is_from": "the Materials Project"}, {"formula": "Ba3WO6", "space_group": "P1", "share_of_atoms": 0.333, "formation_energy_eV_per_atom": -2.936, "structure_is_by_analogy": true}, {"formula": "Yb2O3", "space_group": "Ia-3", "share_of_atoms": 0.25, "formation_energy_eV_per_atom": -3.558, "structure_is_from": "the Materials Project"}, {"formula": "W", "share_of_atoms": 0.017}], "energy_above_that_mixture_meV_per_atom": -54}, "structure": {"cell": {"a": 5.897, "b": 5.95, "c": 5.935, "alpha": 59.85, "beta": 60.17, "gamma": 89.88}, "sites": [["Ba", "2i", 0.2492, 0.7489, 0.5017], ["Yb", "1a", 0, 0, 0], ["W", "1e", 0.5, 0.5, 0], ["O", "2i", 0.2559, 0.2736, 0.0044], ["O", "2i", 0.265, 0.271, 0.4687], ["O", "2i", 0.2816, 0.7461, 0.994]], "relaxed_in": "r²SCAN+U (U = 3 eV on W)", "before_relaxation": {"source": "a calculated one from the Open Quantum Materials Database", "space_group": "P-1", "cell": {"a": 5.924, "b": 5.927, "c": 5.933, "alpha": 60.08, "beta": 60.13, "gamma": 89.99}, "sites": [["Ba", "2i", 0.25, 0.7494, 0.5], ["Yb", "1a", 0, 0, 0], ["W", "1e", 0.5, 0.5, 0], ["O", "2i", 0.2428, 0.2905, 0.0054], ["O", "2i", 0.2671, 0.2779, 0.4619], ["O", "2i", 0.2985, 0.7598, 0.989]]}}, "notes_on_the_results": {"notes": ["The states at the Fermi level are averaged over about 0.1 eV. Its bands overlap so little that this average may be what gives it most of them, so they and the Sommerfeld coefficient are only rough.", "Through its 12 O, Ba shares faces with 6 Ba, 4 Yb and 4 W, and corners with 12 Ba. Through its 6 O, Yb shares faces with 8 Ba, and corners with 6 W. Through its 6 O, W shares faces with 8 Ba, and corners with 6 Yb.", "Another structure of this formula, one built by analogy with a form of Ba₂YWO₆, in space group Fm-3m, lies 2 meV per atom below the crystal, which counts as a tie, and has nearly the same volume.", "The lowest calculated mixture of competing phases rests on the fitted energy of W, with which that metal's compounds are usually off by 0.1 eV for each of its atoms, and seldom by over 0.3. Alloys and other metal-rich compounds of W are left out in r²SCAN+U, and one of them might lower the mixture.", "Occupations of the d shells' natural orbitals, out of 1 for each spin, with U = 3 eV on W: W, majority 0.72, 0.39, 0.38, 0.34, 0.32 and minority 0.38, 0.37, 0.29 × 2, 0.26.", "The electrons with a U may settle in several states, and this is the lowest that a search found in this cell.", "It has no gap, as the valence and conduction bands overlap, by at least 0.06 eV.", "With spin–orbit coupling it has no gap, as the valence and conduction bands, of both spins together, overlap by at least 0.04 eV. Without it there is none, as they overlap by at least 0.06 eV. The two overlaps come from different k-points, so a change in them needn't all be the coupling's.", "The crystal comes out as a metal with its U, which suits insulators: a U favours moments, and an order of charges or orbitals that would open a gap can be missed."]}, "run_times": {"relaxation_and_ground_state": ["The learned potential PET-MAD, first guess at the structure, which DFT may not use (10 atoms): 13 s on 4 vCPUs (Intel Xeon).", "r²SCAN+U single point, with its SCF unconverged (10 atoms, 4×4×4 k-mesh, spin-polarised): 4.0 min on 4 vCPUs (Intel Xeon).", "r²SCAN+U single point, 11 runs (spin-polarised): from 34 s (10 atoms, 6×6×6 k-mesh, light settings) to 12 min (20 atoms, 108 k-points, light settings) on 16 vCPUs, summing to 45 min.", "r²SCAN+U single point, 4 runs (10 atoms): from 58 s (6×6×6 k-mesh, light settings) to 7.3 min (4×4×4 k-mesh, spin-polarised) on 4 vCPUs (Intel Xeon), summing to 20 min.", "r²SCAN+U search for the lowest filling of the orbitals, 2 runs (10 atoms, 3×3×3 k-mesh, spin-polarised, light settings): 3.5 to 5.3 min each on 4 vCPUs (Intel Xeon).", "r²SCAN+U relaxation, 3 runs (10 atoms): from 6.0 min (7×7×7 k-mesh, 21 steps) to 21 min (7×7×7 k-mesh, spin-polarised, 23 steps) on 16 vCPUs (Intel Xeon), summing to 35 min.", "r²SCAN+U relaxation, 2 runs (20 atoms, spin-polarised): 27 min (140 k-points, 8 steps) and 51 min (360 k-points, 2 steps) on 32 vCPUs (Intel Xeon).", "r²SCAN+U relaxation, with its SCF unconverged, 2 runs (20 atoms, spin-polarised): 3.9 min (140 k-points) and 21 min (360 k-points) on 16 vCPUs (Intel Xeon).", "r²SCAN+U single point with band energies, 4 runs (10 atoms, 9×9×9 k-mesh, spin-polarised): from 9.5 min to 30 min (both of those: bands at 722 k-points) on 16 vCPUs, summing to 90 min.", "r²SCAN+U single point with density of states (10 atoms, 5×5×5 k-mesh, 10×10×10 k-mesh for the density of states, spin-polarised): 3.9 min on 16 vCPUs (Intel Xeon).", "r²SCAN+U+SOC single point with density of states (10 atoms, 5×5×5 k-mesh, 10×10×10 k-mesh for the density of states): 39 min on 16 vCPUs (Intel Xeon).", "r²SCAN+U+SOC single point with band energies (10 atoms, 5×5×5 k-mesh, bands at 18 k-points): 8.2 min on 16 vCPUs (AMD EPYC).", "Together these used 109 vCPU-hours."]}}